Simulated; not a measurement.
{"formula": "Tl3Mg2UTe6", "space_group": "C2/m", "property": "orbital make-up of the electronic states", "method": {"name": "r²SCAN+rVV10, with Löwdin's projections of the states", "program": "our DFT code", "known_error": "In our tests on 61 crystals, our DFT code and VASP agreed within 0.05 eV on a centre and 1 point on a share nine times in ten, but another choice of orbitals often changes a share by 10 to 60% of itself, and typically moves a centre by 0.1 eV, or by 0.3 for an early metal's d and 0.7 for a metal's p."}, "notes": ["Our DFT code projects the states on free atoms' orbitals, made orthogonal by Löwdin's method, and our own script averages over energy, so counts and shares are approximate.", "A shell's centre is the mean energy of the middle 80% of its filled states, over all its element's atoms, and its marks are the means around their 10% and 90% points. Its count includes its share of the bonds, so a formally empty shell has one too.", "In reality the 5f states of U are much changed by spin–orbit coupling and by correlation, which are left out, so their figures are only a rough guide.", "The shares of the highest filled and the lowest empty state are means over any states that are degenerate with them. Those within 0.3 eV can differ, since a flatter band nearby can outweigh that state.", "The rest of the states lies in shells that aren't named, such as most elements' outer s, or in no orbital, as between the atoms. Most metals' empty p shells aren't projected on, so their neighbours' counts and shares take in part of that weight.", "The d shell of U is wide enough to take in part of the neighbours' states, so its weight in the filled states can be too high.", "These states are calculated without spin–orbit coupling, which would split Te 5p and Tl 6p.", "The remaining notes are on the crystal's structure and ground state.", "A partly filled 5f shell has several states in r²SCAN, and a calculation can end in one that is up to 0.1 eV per atom above the lowest, with another gap and another ranking of the magnetic orders.", "The ground state's moments on uranium are the spins alone, without the orbital moments that spin–orbit coupling brings. The real moments on uranium, and their order, may be quite different, or they may vanish.", "With moments on an open 5f shell, the gap in r²SCAN+rVV10 was typically one to two thirds of HSE06's in our tests, both without spin–orbit coupling, which may narrow them.", "r²SCAN+rVV10 can choose the wrong magnetic order, or give one to a crystal that really has none."], "caution": "The crystal's structure or ground state is in some doubt; see the notes after the results.", "structure": {"cell": {"a": 7.435, "b": 12.887, "c": 8.422, "beta": 107.05}, "sites": [["Tl", "2a", 0, 0, 0], ["Tl", "4g", 0, 0.3343, 0], ["Mg", "4h", 0, 0.1671, 0.5], ["U", "2d", 0, 0.5, 0.5], ["Te", "4i", 0.2366, 0, 0.7113], ["Te", "8j", 0.2368, 0.3333, 0.709]], "relaxed_in": "r²SCAN+rVV10", "starting_structure": "a calculated one from the Alexandria database"}, "values": {"filled_shells": {"Tl 6s": {"electrons_per_atom": 1.9, "centre_eV": -4.63, "lower_mark_eV": -6.0, "upper_mark_eV": -0.8}, "Tl 6p": {"electrons_per_atom": 1.1, "centre_eV": null, "lower_mark_eV": null, "upper_mark_eV": -1.0}, "U 6d": {"electrons_per_atom": 2.6, "centre_eV": null, "lower_mark_eV": null, "upper_mark_eV": -0.9}, "U 5f": {"electrons_per_atom": 2.9, "centre_eV": -0.74, "lower_mark_eV": -1.7, "upper_mark_eV": -0.3}, "Te 5s": {"electrons_per_atom": 1.7, "centre_eV": -10.4, "lower_mark_eV": -11.2, "upper_mark_eV": -8.4}, "Te 5p": {"electrons_per_atom": 4.6, "centre_eV": -1.86, "lower_mark_eV": -4.0, "upper_mark_eV": -0.6}}, "shares_within_0.3_eV_of_the_valence_band_top_percent": {"Te 5p": 53, "U 5f": 25, "Tl 6s": 15, "U 6d": 3, "Tl 6p": 2, "Te 5s": 1, "the rest": 2}, "shares_within_0.3_eV_of_the_conduction_band_bottom_percent": {"U 5f": 61, "Te 5p": 28, "Tl 6p": 4, "Tl 6s": 2, "Te 5s": 1, "U 6d": 1, "the rest": 3}, "shares_of_the_highest_filled_state_percent": {"U 5f": 61, "Te 5p": 27, "Tl 6s": 8, "Tl 6p": 2, "Te 5s": 2, "the rest": 1}, "shares_of_the_lowest_empty_state_percent": {"U 5f": 62, "Te 5p": 25, "Tl 6p": 8, "Tl 6s": 1, "Te 5s": 1, "the rest": 3}}, "ground_state": {"method": "r²SCAN+rVV10", "program": "our DFT code", "energy_above_hull_meV_per_atom": 17, "magnetic_order": "antiferromagnetic"}, "notes_on_the_results": {"notes": ["Part of Tl 6p lies far down, among the s bands, which pull its lower mark down to −10.6 eV, and can pull its centre too, which comes out at −3.92 eV, so neither is given as a value.", "Part of U 6d lies far down, among the s bands, which pull its lower mark down to −10.4 eV, and can pull its centre too, which comes out at −3.33 eV, so neither is given as a value.", "Energies are from the valence-band top, and states are counted down to −12 eV, or −17 for Tl 6s, Tl 6p, U 6d, Te 5s and Te 5p. A shell may have gaps between its marks, so its centre is a mean and needn't be a level. Weight in a distant band can pull a mark far out, and the centre too.", "The remaining notes are on the crystal's structure and ground state.", "The ground state's band edges weren't searched for again with spin–orbit coupling, so its gap with that may be too wide."]}, "run_times": {"this_property": ["Our DFT code, r²SCAN+rVV10 single point with density of states (24 atoms, 75 k-points, 324-point k-mesh for the density of states, spin-polarised): 18 min on 16 vCPUs (Intel Xeon)."]}}